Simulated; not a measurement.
{"formula": "MgCN2", "space_group": "P6_3/mmc", "property": "spin–orbit splittings at the band edges", "method": {"name": "r²SCAN with spin–orbit coupling", "program": "dft", "known_error": "In our tests on 11 semiconductors with no atom heavier than tellurium, r²SCAN's split-off energies were typically 5% under the measured ones (in Carrier and Wei, arXiv:cond-mat/0403409), while its gaps are usually too narrow, and its spin splittings have had only one test against measurement (Sakano et al., arXiv:1205.3005)."}, "notes": ["The bands, and so the gap, were made self-consistent with spin–orbit coupling, with no atom moved.", "The crystal has an inversion, which with time reversal keeps every level twofold, so no band's spins are split.", "The remaining notes are on the crystal's structure and ground state.", "The gap in r²SCAN is typically 20 to 30% too narrow, by our tests."], "structure": {"cell": {"a": 3.263, "c": 9.421}, "sites": [["Mg", "2a", 0, 0, 0], ["C", "2c", "1/3", "2/3", 0.25], ["N", "4f", "1/3", "2/3", 0.1202]], "relaxed_in": "r²SCAN", "starting_structure": "a calculated one from the Alexandria database"}, "values": {"r²SCAN_gap_without_the_coupling_eV": 4.18, "r²SCAN_gap_with_the_coupling_eV": 4.17, "valence_top_at": "Γ", "conduction_bottom_at": "M", "valence_spin_splitting_meV": 0, "valence_spin_splitting_coefficient_α_eV_Å": 0, "conduction_spin_splitting_meV": 0, "conduction_spin_splitting_coefficient_α_eV_Å": 0}, "ground_state": {"method": "r²SCAN", "program": "dft", "energy_above_hull_meV_per_atom": 0, "magnetic_order": "none"}, "notes_on_the_results": {"notes": ["Without the coupling, neither edge is a threefold level that lies clear of the other bands, so no split-off energy is given."]}, "run_times": {"this_property": ["r²SCAN+SOC single point with band energies (8 atoms, 147 k-points, with a search for the band edges over many further k-points): 4 s on 16 vCPUs (AMD EPYC)."]}}